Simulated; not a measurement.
{"formula": "AgCrHfS4", "space_group": "P2", "property": "magnetic ground state among collinear orders", "method": {"name": "r²SCAN", "program": "dft", "known_error": "On insulators without a U in our tests, it told rightly whether a magnet has a net moment or is an antiferromagnet in 124 of 135, missed measured ordered moments by 0.4 μB on average, and gave an order to 9 of 22 that really have none. Its competing phases and elements may have used any of our builds. Put on one zero, their energies agreed within 0.13 meV per atom in nine of ten, but about one magnetic run in fifty ended in another state."}, "notes": ["The moments are spins alone, and a site's is that within a sphere whose radius is about 0.4 of its atom's shortest bond.", "A label such as Cr1 counts that element's sites, in the structure's order.", "The values with spin–orbit coupling rest on a further run, with no atom moved and the spins started along c. All the others leave it out."], "caution": "Some of these results are doubtful; see the notes after them.", "values": {"magnetic_order": "antiferromagnetic", "kind_of_order_is_decided_in_this_method": true, "net_moment_μB_per_formula_unit": 0.0, "site_moments_μB": {"Cr1": [2.75, -2.75], "Cr2": [2.75, -2.75], "S2": [0.03, -0.03], "S3": [0.04, -0.04]}, "with_spin_orbit": {"sizes_of_spin_moments_μB": {"Cr": 2.75}}, "without_it_on_the_same_k_points": {"sizes_of_spin_moments_μB": {"Cr": 2.75}}, "list_of_orders": [{"order": "the ground state's order (spins opposed in none of the Cr1–Cr2 pairs at 3.58 Å, all at 6.15 Å and none of the Cr1–Cr1 pairs at 6.55 Å)", "energy_meV_per_magnetic_atom": -3.4}, {"order": "spins opposed in none of the Cr1–Cr2 pairs at 3.58 Å, all at 6.15 Å and all of the Cr1–Cr1 pairs at 6.55 Å", "energy_meV_per_magnetic_atom": -3.1}, {"order": "parallel spins", "energy_meV_per_magnetic_atom": 0}, {"order": "spins opposed in all of the Cr1–Cr2 pairs at 3.58 Å, none at 6.15 Å and none of the Cr1–Cr1 pairs at 6.55 Å", "energy_meV_per_magnetic_atom": 15.1}]}, "structure": {"cell": {"a": 6.168, "b": 7.142, "c": 6.552, "beta": 95.53}, "sites": [["Ag", "1a", 0, 0, 0], ["Ag", "1a", 0, 0.4364, 0], ["Cr", "1b", 0, 0.4087, 0.5], ["Cr", "1d", 0.5, 0.1538, 0.5], ["Hf", "1b", 0, -0.0827, 0.5], ["Hf", "1d", 0.5, 0.6451, 0.5], ["S", "2e", 0.1822, 0.6523, 0.7201], ["S", "2e", 0.1973, 0.1702, 0.7116], ["S", "2e", 0.3054, 0.3935, 0.2919], ["S", "2e", 0.3196, -0.0881, 0.282]], "relaxed_in": "r²SCAN", "starting_structure": "a calculated one from the Materials Project"}, "ground_state": {"method": "r²SCAN", "program": "dft", "energy_above_hull_meV_per_atom": 24}, "notes_on_the_results": {"notes": ["By their coarse meshes of k-points, the list's energies can be several meV off.", "The crystal's relaxation moved far from the starting structure.", "Another structure of this formula, one from the Materials Project in space group Imma, lies 21 meV per atom below the crystal.", "Spins are parallel out to 3.58 Å, and opposed in all of the Cr1–Cr2 pairs at 6.15 Å and in none of the Cr1–Cr1 pairs at 6.17 Å. The spins form (010) layers 1.8 to 5.3 Å apart, two up and two down.", "This is the lowest state found from 13 collinear starts. The list's distances and energies, per Cr, are from rougher runs with fewer k-points, on the structure relaxed from parallel spins. With the full k-points, and relaxed only where that promised a gain, this state lies 3.4 meV per Cr below parallel spins. Relaxing this order promised next to no gain, so its structure is the one to which the parallel start relaxed. The list leaves out further states, from +0.2 up.", "Without a U, the gap in r²SCAN of a compound with moments on an open d shell can be several times too narrow."]}}